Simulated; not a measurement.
{"material": "amorphous Si₅₆Mg₃₈Al₆ oxide", "nominal_atomic_percent": {"Al": 2.32, "Mg": 14.67, "O": 61.39, "Si": 21.62}, "how_its_cells_were_made": "The learned potential PET-MAD-S 1.6 cooled 6 melts of about 101 atoms (starting temperature 3700 to 4100 K) at 82 to 91 K/ps, with its pressure corrected to DFT's, to 45% of their starting temperature, and then to 300 K in a few ps. VASP, in r²SCAN+rVV10 without spin, then relaxed each glass's atoms and volume at 0 K. Springs kept the hot anions from pairing. So fast a quench leaves more disorder than a real glass has, and the composition may really crystallise or unmix.", "cells": 6, "density": {"method": "The volume that VASP's r²SCAN+rVV10 gave after the learned potential's quench.", "known_error": "It was 4% from the measured density (root mean square) in 45 oxide glasses and dense films.", "g_per_cm3": 2.73}, "thermal_conductivity": {"method": "Calculated by the harmonic theory of Allen and Feldman, in r²SCAN+rVV10 without spin, by our plane-wave PAW DFT code. That relaxed each cell's atoms again at its volume, to 0.003 eV/Å, and found its force constants by perturbation theory, at 500 eV and Γ. They were interpolated to 4×4×4 wavevectors, with the long-ranged forces of the Born charges. A mode's diffusivity sums its couplings to the others by the heat flux, and we gave that sum's delta function a Gaussian's standard deviation of 1.4 meV, which is four spacings of the lower half of the modes. The modes have Bose–Einstein statistics, and the structure is frozen at every temperature. Anharmonicity, the long free paths of sound waves, any electrons' heat and a film's interfaces are left out.", "known_error": "It usually reads low, and it failed its check on films. For about 55 bulk oxide glasses at room temperature, it gave a median 0.8 of the measured value, and 0.65 to 1.1 for eight in ten. About a quarter of those were measured as diffusivities, which we multiplied by our own heat capacities. For 19 oxide and nitride films the median was 0.8 too, but that range was 0.5 to 1.6, and it predicted the changes between one laboratory's films no better than assuming none. In–Zn and In–Ga–Zn oxides read 0.45 to 0.75, and no oxide of Hf or Zr could be checked. Other temperatures are nearly unchecked, and the cold values can be much lower still, as Si₃N₄'s was at 100 K.", "numerical_tests": "In tests on three to fourteen oxide cells each, other k-points, a higher cutoff or HSE06 moved the value at 300 K by under 2%. Twice the atoms moved Al₂O₃'s by 2%, and SiO₂'s by −1 ± 8%. VASP's force constants, with our own sum, agreed within 3% in two cells.", "at_300_k_w_per_m_k": 1.06, "its_standard_error_over_the_cells": 0.02, "by_cell_at_300_k_w_per_m_k": {"1": 1.06, "2": 0.984, "3": 1.11, "4": 1.04, "5": 1.1, "6": 1.07}, "thermal_diffusivity_at_300_k_mm2_per_s": 0.49, "by_temperature_w_per_m_k": {"100 K": 0.501, "150 K": 0.723, "200 K": 0.876, "250 K": 0.983, "300 K": 1.06, "400 K": 1.16, "500 K": 1.22, "600 K": 1.26}}, "minimum_thermal_conductivity": {"method": "Cahill and Pohl's formula, for comparison, with the speeds of sound from Voigt's averages of VASP's r²SCAN+rVV10 elastic constants. For those a learned potential proposed how the ions follow a strain.", "known_error": "For about 75 oxides and nitrides, the value at 300 K was a median 1.0 times the measured one, and 0.7 to 1.6 for eight in ten. Such cells' Young's moduli average about a fifth under the measured ones, so the speeds are probably a tenth low.", "longitudinal_and_transverse_speeds_km_per_s": [6.54, 3.65], "at_300_k_w_per_m_k": 1.2, "at_high_temperature_w_per_m_k": 1.4}, "thermodynamics": {"method": "Our harmonic sums over the same r²SCAN+rVV10 modes of our DFT code, at constant volume.", "known_error": "They weren't checked against measurements. They leave out anharmonicity, expansion, the glass transition and the configurational entropy.", "heat_capacity_j_per_g_k": {"100 K": 0.272, "150 K": 0.444, "200 K": 0.585, "250 K": 0.7, "300 K": 0.792, "400 K": 0.926, "500 K": 1.01, "600 K": 1.07}, "vibrational_entropy_at_300_k_j_per_k_and_mole_of_atoms": 14.7, "zero_point_energy_mev_per_atom": 93.9}, "vibrations": {"method": "Our sums over the same harmonic r²SCAN+rVV10 modes and Allen–Feldman diffusivities of our DFT code, with the cells pooled. A participation ratio is 1 where all atoms share a mode's energy equally.", "known_error": "They weren't checked against measurements. In four cells of various glasses, VASP's wavenumbers agreed within about 5 cm⁻¹ (root mean square). So small a cell describes the lowest band poorly, and overstates a localised mode's participation ratio.", "columns": ["per cent of the modes", "their mean diffusivity in mm²/s", "per cent of the conductivity at 300 K", "their mean participation ratio at Γ", "per cent of the infrared intensity at Γ, by the Born charges of every cell"], "by_wavenumber_per_cm": {"0 to 100": [4.5, 0.979, 13.9, 0.42, 0.5], "100 to 200": [12.7, 0.701, 27.3, 0.48, 2.0], "200 to 300": [14.8, 0.549, 23.1, 0.44, 4.2], "300 to 400": [13.9, 0.444, 15.7, 0.47, 6.9], "400 to 500": [12.7, 0.359, 10.1, 0.46, 11.7], "500 to 600": [9.5, 0.281, 5.0, 0.36, 9.3], "600 to 700": [5.5, 0.207, 1.7, 0.3, 4.7], "700 to 800": [5.1, 0.145, 0.9, 0.22, 5.3], "800 to 900": [3.4, 0.091, 0.3, 0.1, 9.1], "900 to 1000": [6.5, 0.146, 0.7, 0.15, 18.4], "1000 to 1100": [7.0, 0.211, 0.8, 0.17, 18.2], "1100 to 1200": [3.9, 0.233, 0.4, 0.11, 8.9], "1200 to 1300": [0.3, 0.175, 0.0, 0.03, 0.8]}}, "dielectric_response": {"method": "Perturbation theory in r²SCAN+rVV10 by our DFT code, on a shifted 2×2×2 mesh, with the ions' part from the harmonic modes at Γ. One soft mode can dominate that part in a cell, so these are medians over every cell.", "known_error": "These weren't themselves checked against measurements. In 356 oxide cells both constants were a median 2% above those of a method in VASP, whose static constant erred by about 25% against measured oxides. That one was 1.6 to 1.8 times too high for five of nine films with much La or Zr, and only 0.4 to 0.6 of the four highest measured constants, those of Nb₂O₅, SrTa₂O₆, LaLuO₃ and a bismuth borate.", "electronic_dielectric_constant": 2.54, "static_dielectric_constant": 7.23, "mean_born_charges_e": {"Al": 2.72, "Mg": 2.06, "O": -1.69, "Si": 3.11}}, "run_times": ["r²SCAN+rVV10 relaxation, perturbation theory with a field and Allen–Feldman sums in our DFT code, 6 runs (101 atoms): 382 to 512 s each on 16 vCPUs (AMD EPYC)."]}